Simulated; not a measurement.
{"formula": "MnZn4", "space_group": "C2/m", "property": "orbital make-up of the electronic states", "method": {"name": "r²SCAN, with Löwdin's projections of the states", "program": "our DFT code", "known_error": "In our tests on 61 crystals, our DFT code and VASP agreed within 0.05 eV on a centre and 1 point on a share nine times in ten, but another choice of orbitals often changes a share by 10 to 60% of itself, and typically moves a centre by 0.1 eV, or by 0.3 for an early metal's d and 0.7 for a metal's p."}, "notes": ["Our DFT code projects the states on free atoms' orbitals, made orthogonal by Löwdin's method, and our own script averages over energy, so counts and shares are approximate.", "A shell's centre is the mean energy of the middle 80% of its filled states, over all its element's atoms, and its marks are the means around their 10% and 90% points. Its count includes its share of the bonds, so a formally empty shell has one too.", "In our tests against measurement (in arXiv:1505.05245 and arXiv:2007.11150), r²SCAN put the d states of Zn and Cd 1.6 to 3.2 eV too high.", "Energies are from the Fermi level, and states are counted down to −12 eV, or −17 for Zn 3d. A shell may have gaps between its marks, so its centre is a mean and needn't be a level. Weight in a distant band can pull a mark far out, and the centre too.", "Densities of states are of both spins, and are converged to about 5%, except beside narrow peaks and in dips. Those at the Fermi level are averaged over about 0.1 eV, so beside a steep edge they take in its tail.", "The remaining notes are on the crystal's structure and ground state.", "r²SCAN can give a metal moments that are too large, or that the real one lacks, and can choose the wrong order."], "caution": "Some of these results are doubtful; see the notes after them.", "values": {"filled_shells": {"Mn 3d": {"electrons_per_atom": 5.8, "centre_eV": -3.02, "lower_mark_eV": -4.7, "upper_mark_eV": -1.0}, "Zn 3d": {"electrons_per_atom": 10.0, "centre_eV": -7.75, "lower_mark_eV": -8.4, "upper_mark_eV": -7.2}}, "states_at_the_fermi_level_per_eV_per_atom": 0.31, "mean_states_per_eV_per_atom_in_ranges_from_the_fermi_level": {"−1.5 to 0 eV": 0.36, "−0.3 to 0 eV": 0.39, "0 to 0.3 eV": 0.26, "0 to 1.5 eV": 0.38}, "shares_at_the_fermi_level_percent": {"Mn 3d": 39, "Zn 3d": 2, "the rest": 59}, "states_at_the_fermi_level_per_eV_per_atom_of_its_element": {"Mn 3d": 0.61, "Zn 3d": 0.008}}, "structure": {"cell": {"a": 8.1, "b": 3.941, "c": 5.862, "beta": 131.09}, "sites": [["Mn", "2a", 0, 0, 0], ["Zn", "4i", 0.2017, 0, 0.6094], ["Zn", "4i", 0.4088, 0, 0.2068]], "relaxed_in": "r²SCAN", "starting_structure": "a calculated one from the Alexandria database"}, "ground_state": {"method": "r²SCAN", "program": "our DFT code", "energy_above_hull_meV_per_atom": 42, "magnetic_order": "antiferromagnetic"}, "notes_on_the_results": {"notes": ["Within 1.5 eV of the Fermi level the density of states, per eV and atom and averaged over about 0.1 eV, is highest (0.51) at +1.20 eV. Within 1.5 eV of the Fermi level it is lowest (0.25) at +0.20 eV.", "The rest of the states lies in shells that aren't named, such as most elements' outer s, or in no orbital, as between the atoms. At the Fermi level it is so large that the named shells are a poor description. Most metals' empty p shells aren't projected on, so their neighbours' counts and shares take in part of that weight.", "The remaining notes are on the crystal's structure and ground state.", "The crystal's relaxation began in space group I4/m with 5 atoms in the primitive cell, and didn't keep that symmetry."]}, "run_times": {"this_property": ["Our DFT code, r²SCAN single point with density of states (10 atoms, 400 k-points, 2,888-point k-mesh for the density of states, spin-polarised): 51 s on 16 vCPUs (AMD EPYC)."]}}